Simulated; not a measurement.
{"formula": "ZnMnGa4Se8", "space_group": "P-4", "property": "refractive index and optical absorption", "method": {"name": "r²SCAN+rVV10 by independent particles, moved to HSE06's gap, without excitons, local fields, phonons or spin–orbit coupling", "program": "dft", "known_error": "We have no test on magnets, and in our tests on 54 other crystals with direct gaps over 1.2 eV, it missed the refractive index measured below the gap by 3% on average."}, "notes": ["In a magnet one shift for all transitions is crude, and those within an ion's own shell, which colour many such crystals, are missing.", "The onsets share the error of HSE06's gap. In our tests on eight chalcogenides of divalent manganese, HSE06 missed the measured gap by 0.3 eV on average, and was about 1 eV too narrow in the one oxide.", "The remaining notes are on the crystal's structure and ground state.", "Without a U, the gap in r²SCAN+rVV10 of a compound with moments on an open d shell can be several times too narrow.", "r²SCAN+rVV10 can choose the wrong magnetic order, or give one to a crystal that really has none."], "caution": "Some of these results are doubtful; see the notes after them.", "structure": {"cell": {"a": 5.584, "c": 10.842}, "sites": [["Zn", "1a", 0, 0, 0], ["Mn", "1d", 0.5, 0.5, 0.5], ["Ga", "1b", 0, 0, 0.5], ["Ga", "1c", 0.5, 0.5, 0], ["Ga", "2g", 0, 0.5, 0.2478], ["Se", "4h", 0.2309, 0.2527, 0.6359], ["Se", "4h", 0.2423, 0.7345, 0.8678]], "relaxed_in": "r²SCAN+rVV10", "starting_structure": "a calculated one from the Materials Project"}, "values": {"refractive_index_at_long_wavelengths": 2.57, "electronic_permittivity": 6.58, "refractive_index_at_589_nm": 2.76, "refractive_index_at_589_nm_by_polarisation": {"across c": 2.76, "along c": 2.75}, "birefringence_at_long_wavelengths": 0.005, "birefringence_at_589_nm": 0.005, "abbe_number": null, "onset_of_direct_absorption_at_1_per_μm_eV": 2.65, "onset_above_band_gap_eV": 0.04, "onset_of_direct_absorption_at_10_per_μm_eV": 3.29, "direct_absorption_at_589_nm_per_μm": 0, "efficiency_of_an_ideal_solar_cell_0.5_μm_thick_by_direct_absorption_percent": 9.3}, "ground_state": {"method": "r²SCAN+rVV10", "program": "dft", "energy_above_hull_meV_per_atom": 1, "magnetic_order": "antiferromagnetic"}, "notes_on_the_results": {"notes": ["Every transition is moved up by 0.61 eV, which makes the least direct gap 2.62 eV, as in HSE06. That is also its band gap.", "The transition across r²SCAN+rVV10's least direct gap is allowed: its Kane energy 2|p|²/m is 4.03 eV, as a mean over polarisations (3.4 across c and 5.4 along c). That is summed over the 2 transitions within about 0.03 eV of the lowest. Another strong transition lies only 0.06 eV higher, and isn't counted.", "The polarisations' onsets lie close together: their spread, from where one reaches 1 per μm to where all do, is 0.06 eV.", "Up to 10 eV, the mean ε₂, smoothed, has a peak of 10 at 6.3 eV.", "The mean index rises by 0.2026 from 656 to 486 nm, for an Abbe number of 8.7, which doesn't count, since the crystal absorbs at or near those wavelengths.", "Sunlight (AM1.5G) offers 4.9 mA/cm² above the band gap of 2.62 eV, of which a film 500 nm thick on a mirror, with no reflection at its front, absorbs 4.4. With only the radiative loss of a perfect absorber with that gap, a film's efficiency would be 9.3%.", "The order of its spins splits polarisations that the given structure makes alike, so the spread of the onsets is unsure, and the birefringence may owe something to that order."]}, "run_times": {"this_property": ["HSE06 single point with band energies (28 atoms, 12 k-points, bands at 4 k-points, spin-polarised): 3.2 min on 32 vCPUs (AMD EPYC).", "r²SCAN+rVV10 single point with independent-particle optics, 2 runs (28 atoms, 64 k-points, spin-polarised): 3.8 min (1 k-point for the optics, 58 empty bands) and 76 min (134 empty bands) on 16 vCPUs (AMD EPYC).", "Together these used 23 vCPU-hours."]}}